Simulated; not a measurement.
{"formula": "InCr(BO3)2", "space_group": "R-3", "property": "lattice thermal conductivity", "of": {"temperature_K": 300}, "method": {"name": "the phonons' Boltzmann equation with three-phonon, four-phonon and isotope scattering but none by spins, and wave-like tunnelling between branches, on forces from r²SCAN+U", "program": "The DFT code, phono3py 4.13 and FourPhonon 1.3, with our own scripts for the force constants", "known_error": "In our test of r²SCAN near 300 K on 44 crystals that are bonded in three dimensions, it lay typically 13% above single crystals' measured values and 50% above polycrystals', and one in ten was off by a factor of 2. None of those was a metal or a magnet, or held hydrogen."}, "notes": ["The conductivity is a mean over directions, for the perfect lattice as it is at 0 K, whether or not that survives to this temperature.", "The force constants were fitted to the forces in 142 randomly displaced supercells, with Born charges found by perturbation theory with PBEsol+U, on the crystal as relaxed in that, with a U of 2.8 eV on Cr.", "The forces are those of the ferromagnetic state that was calculated, at 0 K. Heat that the spins carry is left out, and so is their scattering of phonons. That scattering would lower the lattice's part, above all where the spins are disordered. In our test at 300 K, MnF₂, MnO and MnTe, and NiO and Fe₂O₃ with a U, came out at 0.7 to 1.4 times their measured conductivities, but Cr₂O₃ at 3.4 times.", "The strongest bonds set the cubic forces' share, which says little of a loosely held atom.", "The carriers' medians are weighted by the heat that each mode carries, and that of the free path needn't be the product of the other two. These medians follow whichever modes still carry the heat, so more scattering can raise them.", "Branches are counted from the lowest at each wavevector.", "The phonons' mesh has 1,089 wavevectors, and a listed mode's share of the heat is that of all its equivalent wavevectors together. The modes nearest Γ also stand for the longer waves that the mesh misses, so their shares, and those of the lowest frequencies, depend on the mesh.", "Tunnelling between branches is in the conductivity, and is left out of the shares of the heat and of the medians.", "The grains' walls are taken to scatter every phonon. The values by axis within one grain include tunnelling.", "The crystal is taken as perfectly ordered, and any mixing of its elements on one kind of site, as in a solid solution, would usually lower the conductivity, and greatly if their masses differ widely.", "The heat capacity and the diffusivity too are the vibrations' alone.", "Wavevectors q are in the reciprocal axes of the conventional cell.", "The remaining notes are on the crystal's structure and ground state.", "In our tests on oxides, the gap in r²SCAN with a U missed measured ones by 0.5 eV on average, and was about as often too wide as too narrow.", "r²SCAN+U can choose the wrong magnetic order, or give one to a crystal that really has none."], "caution": "The crystal's structure or ground state is in some doubt; see the notes after the results.", "structure": {"cell": {"a": 4.711, "c": 14.91}, "sites": [["In", "3a", 0, 0, 0], ["Cr", "3b", 0, 0, 0.5], ["B", "6c", 0, 0, 0.2443], ["O", "18f", 0.0196, 0.3012, 0.2458]], "relaxed_in": "r²SCAN+U (U = 1 eV on Cr)", "starting_structure": "a calculated one, made by putting other elements into a structure from the Materials Project or the Crystallography Open Database and relaxing it with the learned potential PET-OMat"}, "values": {"conductivity_W_per_m_K": 21, "conductivity_by_axis_W_per_m_K": {"a": 22, "b": 22, "c": 19}, "isotopically_pure_conductivity_W_per_m_K": 21, "conductivity_in_100_nm_grains_W_per_m_K": 10, "conductivity_by_axis_within_one_100_nm_grain_W_per_m_K": {"a": 12, "b": 12, "c": 8.2}, "frequency_below_which_heat_is_carried_in_100_nm_grains_cm-1": {"50%": 118, "90%": 285}, "percent_of_heat_by_the_lowest_three_branches_in_100_nm_grains": 66, "lattice_thermal_diffusivity_mm2_per_s": 8.0, "isochoric_heat_capacity_MJ_per_m3_K": 2.66, "heat_carriers": {"median_free_path_nm": 100, "median_speed_km_per_s": 4.0, "median_lifetime_ps": 21, "percent_of_heat_capacity_that_carries_half_the_heat": 0.75}, "frequency_below_which_heat_is_carried_cm-1": {"50%": 82, "90%": 229}, "percent_of_heat_by_frequency_cm-1": {"0 to 50": 19, "50 to 100": 42, "100 to 150": 20, "150 to 200": 4, "200 to 250": 7, "250 to 300": 3, "over 300": 4}, "percent_of_heat_by_branch": {"1": 27, "2": 28, "3": 27, "4": 3, "5": 3, "6": 4, "7 to 30": 7}, "modes_that_carry_the_most_heat": [{"branch": 3, "at": "q = (1/11, 0, 0)", "equivalent_wavevectors": 6, "frequency_cm-1": 66, "speed_km_per_s": 8.6, "lifetime_ps": 49, "percent_of_heat": 7.2}, {"branch": 3, "at": "q = (0, 0, 1/3)", "equivalent_wavevectors": 2, "frequency_cm-1": 50, "speed_km_per_s": 6.7, "lifetime_ps": 160, "percent_of_heat": 5.3}, {"branch": 2, "at": "q = (1/11, 0, 0)", "equivalent_wavevectors": 6, "frequency_cm-1": 37, "speed_km_per_s": 5.1, "lifetime_ps": 99, "percent_of_heat": 5.1}, {"branch": 2, "at": "q = (1/11, 0, 1/3)", "equivalent_wavevectors": 6, "frequency_cm-1": 42, "speed_km_per_s": 4.0, "lifetime_ps": 140, "percent_of_heat": 3.9}, {"branch": 1, "at": "q = (0, 1/11, 1/3)", "equivalent_wavevectors": 6, "frequency_cm-1": 45, "speed_km_per_s": 4.3, "lifetime_ps": 92, "percent_of_heat": 3.0}, {"branch": 3, "at": "q = (0, 1/11, 1/3)", "equivalent_wavevectors": 6, "frequency_cm-1": 78, "speed_km_per_s": 7.2, "lifetime_ps": 30, "percent_of_heat": 2.7}, {"branch": 1, "at": "q = (1/11, 0, 1/3)", "equivalent_wavevectors": 6, "frequency_cm-1": 41, "speed_km_per_s": 3.9, "lifetime_ps": 90, "percent_of_heat": 2.4}, {"branch": 3, "at": "q = (1/11, 0, 1/3)", "equivalent_wavevectors": 6, "frequency_cm-1": 86, "speed_km_per_s": 8.0, "lifetime_ps": 19, "percent_of_heat": 2.1}], "heat_capacity_weighted_anharmonic_linewidth_percent_of_frequency": 0.72, "cubic_forces_at_classical_thermal_displacements_percent_of_harmonic": 12, "four_phonon_percent_of_heat_carrying_phonons_scattering": 3, "tunnelling_percent_of_conductivity": 1}, "ground_state": {"method": "r²SCAN+U", "program": "dft", "energy_above_hull_meV_per_atom": 0, "magnetic_order": "ferromagnetic", "kind_of_order_is_decided_in_this_method": false}, "notes_on_the_results": {"notes": ["The conductivity would be 3% higher without four-phonon scattering, and unchanged in the relaxation-time approximation.", "Our own correction for the longest sound waves, which phono3py's mesh samples poorly, gives 15% of the conductivity.", "By the fitted force constants, the lowest optical mode at Γ is 188 cm⁻¹, with 46% of its kinetic energy on In, 40% on O and 11% on Cr; and the lowest mode of the waves that double the cell, at q = (0, 1/2, 1), is 122 cm⁻¹, moving the atoms mostly perpendicular to c, with 75% of its kinetic energy on In, 13% on Cr and 10% on O. A mode can be low because its atoms are heavy, so these shares needn't show which atom is held most loosely.", "A separate calculation of its harmonic spectrum, by frozen waves, found no imaginary mode at its own wavevectors.", "The remaining notes are on the crystal's structure and ground state.", "The magnetic order is undecided, since the lowest states are too close to rank with confidence.", "The gap depends on the order: in r²SCAN+U and on the same k-points, another state, with opposed spins and no net moment, has a gap that is 0.18 eV wider."]}, "run_times": {"this_property": ["Drawing of randomly displaced supercells: 2 s on 4 vCPUs (AMD EPYC).", "r²SCAN+U single point, 122 runs (spin-polarised): from 6 s (30 atoms, 18 k-points) to 20 s (50 atoms, 9 k-points) on 16 vCPUs, summing to 27 min.", "r²SCAN+U single point, 24 runs (30 atoms, spin-polarised): from 16 s (9 k-points) to 29 s (12 k-points) on 4 vCPUs (AMD EPYC), summing to 8.1 min.", "PBEsol+U single point, 2 runs (10 atoms, spin-polarised): 8 s (100 k-points) and 13 s (448 k-points) on 4 vCPUs (AMD EPYC).", "PBEsol+U relaxation (10 atoms, 100 k-points, spin-polarised, 5 steps): 11 s on 4 vCPUs (AMD EPYC).", "PBEsol+U single point with band energies (10 atoms, 448 k-points, bands at 141 k-points, spin-polarised): 10 s on 16 vCPUs (AMD EPYC).", "PBEsol+U single point with band energies, 2 runs (10 atoms, 448 k-points, spin-polarised): 14 s (bands at 38 k-points) and 15 s (bands at 57 k-points) on 4 vCPUs (AMD EPYC).", "PBEsol+U DFPT permittivity and Born charges with their ground state (10 atoms, 100 k-points, 144-point k-mesh for the field's response in a reduced basis, 600-point k-mesh for the sum of the electric susceptibility, spin-polarised): 71 s on 16 vCPUs (AMD EPYC).", "phono3py and FourPhonon, phonon Boltzmann transport with three-phonon scattering and randomly sampled four-phonon processes, after a fit of force constants to given forces (10 atoms, 1,089 three-phonon q-points): 4.0 min on 16 vCPUs (AMD EPYC).", "Together these used 9.2 vCPU-hours."]}}